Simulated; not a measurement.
{"material": "amorphous Hf₅₂Ti₄₈ oxide", "nominal_atomic_percent": {"Hf": 17.33, "O": 66.67, "Ti": 16.0}, "how_its_cells_were_made": "The learned potential PET-MAD-S 1.6 cooled 6 melts of about 100 atoms (starting temperature 3800 to 4100 K) at 85 to 91 K/ps, with its pressure corrected to DFT's, to 45% of their starting temperature, and then to 300 K in a few ps. VASP, in r²SCAN+rVV10 without spin, then relaxed each glass's atoms and volume at 0 K. Springs kept the hot anions from pairing. So fast a quench leaves more disorder than a real glass has, and the composition may really crystallise or unmix.", "cell": "Number 3 of 6. One cell's values scatter about the glass's.", "atoms_in_the_cell": {"Hf": 18, "O": 68, "Ti": 16}, "structure": {"method": "A learned potential's quench, last relaxed in r²SCAN+rVV10 by our DFT code.", "cubic_cell_side_angstrom": 10.631, "positions_angstrom": {"Hf": [[9.1, 1.85, 3.86], [1.81, 2.71, 3.05], [5.06, 9.77, 8.99], [2.01, 7.21, 9.71], [3.76, 8.14, 6.5], [3.58, 0.15, 4.18], [8.17, 2.51, 8.86], [5.77, 2.43, 3.38], [9.13, 6.08, 10.03], [7.2, 7.97, 6.86], [0.66, 10.05, 5.14], [8.94, 7.12, 4.1], [2.0, 0.34, 7.87], [6.61, 9.44, 3.89], [9.7, 9.75, 9.63], [4.17, 4.88, 0.92], [3.91, 8.1, 2.35], [2.98, 3.58, 8.82]], "O": [[0.24, 9.63, 7.06], [3.18, 9.24, 8.35], [1.16, 3.18, 9.62], [9.33, 1.96, 10.58], [2.36, 7.09, 3.15], [9.31, 4.92, 1.08], [4.11, 3.03, 10.51], [0.15, 5.32, 5.91], [8.8, 8.04, 10.42], [7.92, 0.22, 3.1], [8.24, 8.28, 2.53], [7.48, 1.66, 7.01], [5.7, 4.04, 2.11], [6.12, 0.77, 9.22], [7.97, 5.49, 3.38], [5.83, 8.92, 2.04], [0.52, 6.34, 0.23], [1.21, 7.87, 5.42], [5.45, 5.36, 9.97], [3.76, 2.11, 3.36], [7.02, 2.6, 10.57], [2.17, 7.12, 7.64], [8.01, 2.87, 2.36], [2.37, 4.56, 1.93], [8.3, 10.22, 0.59], [9.64, 0.62, 5.36], [2.89, 5.41, 9.93], [7.32, 6.28, 0.73], [3.39, 6.28, 5.49], [5.96, 1.23, 1.64], [0.03, 6.01, 3.29], [1.95, 1.41, 1.32], [2.73, 10.05, 5.93], [2.12, 3.95, 7.02], [7.38, 2.55, 4.66], [7.65, 4.94, 6.09], [0.35, 3.29, 1.69], [5.36, 6.92, 7.22], [4.42, 8.78, 4.36], [1.09, 0.37, 9.75], [3.05, 10.0, 2.41], [9.63, 3.31, 6.88], [8.31, 9.26, 8.09], [10.19, 9.01, 3.8], [9.95, 1.0, 2.21], [0.48, 8.4, 9.09], [7.7, 6.4, 8.29], [0.31, 9.55, 1.0], [7.57, 9.75, 5.72], [6.03, 8.42, 9.99], [5.43, 9.29, 7.07], [10.34, 6.27, 8.3], [1.14, 1.56, 6.54], [5.54, 0.54, 4.29], [9.36, 0.82, 8.47], [8.97, 4.33, 8.99], [3.94, 0.14, 10.52], [2.23, 4.2, 4.56], [3.36, 1.66, 8.24], [9.22, 7.3, 6.18], [5.12, 3.54, 5.23], [7.05, 7.59, 4.79], [1.61, 0.82, 4.01], [2.87, 8.36, 0.47], [6.59, 3.65, 8.07], [4.75, 6.5, 1.75], [4.35, 4.58, 7.6], [0.09, 2.96, 4.26]], "Ti": [[0.51, 5.19, 1.68], [7.13, 8.12, 0.77], [3.6, 4.52, 5.9], [0.38, 7.66, 7.22], [9.56, 9.77, 2.17], [5.27, 1.62, 10.61], [1.63, 6.26, 4.5], [0.52, 2.11, 0.22], [9.28, 5.19, 7.09], [6.76, 3.38, 6.21], [2.26, 10.31, 0.7], [0.62, 3.31, 6.05], [5.97, 5.46, 8.34], [8.56, 0.18, 6.86], [7.94, 1.4, 1.17], [7.56, 4.76, 1.88]]}}, "density": {"method": "The volume that VASP's r²SCAN+rVV10 gave after the learned potential's quench.", "known_error": "It was 4% from the measured density (root mean square) in 45 oxide glasses and dense films.", "g_per_cm3": 7.0}, "thermal_conductivity": {"method": "Calculated by the harmonic theory of Allen and Feldman, in r²SCAN+rVV10 without spin, by our plane-wave PAW DFT code. That relaxed the cell's atoms again at its volume, to 0.003 eV/Å, and found its force constants by perturbation theory, at 500 eV and Γ. They were interpolated to 4×4×4 wavevectors, with the long-ranged forces of the Born charges. A mode's diffusivity sums its couplings to the others by the heat flux, and we gave that sum's delta function a Gaussian's standard deviation of 1.2 meV, which is four spacings of the lower half of the modes. The modes have Bose–Einstein statistics, and the structure is frozen at every temperature. Anharmonicity, the long free paths of sound waves, any electrons' heat and a film's interfaces are left out.", "known_error": "It usually reads low, and it failed its check on films. For about 55 bulk oxide glasses at room temperature, it gave a median 0.8 of the measured value, and 0.65 to 1.1 for eight in ten. About a quarter of those were measured as diffusivities, which we multiplied by our own heat capacities. For 19 oxide and nitride films the median was 0.8 too, but that range was 0.5 to 1.6, and it predicted the changes between one laboratory's films no better than assuming none. In–Zn and In–Ga–Zn oxides read 0.45 to 0.75, and no oxide of Hf or Zr could be checked. Other temperatures are nearly unchecked, and the cold values can be much lower still, as Si₃N₄'s was at 100 K.", "at_300_k_w_per_m_k": 0.938, "along_x_y_and_z_at_300_k_w_per_m_k": [0.983, 0.913, 0.919], "by_temperature_w_per_m_k": {"100 K": 0.424, "150 K": 0.609, "200 K": 0.753, "250 K": 0.86, "300 K": 0.938, "400 K": 1.04, "500 K": 1.09, "600 K": 1.13}}, "dielectric_response": {"method": "Perturbation theory in r²SCAN+rVV10 by our DFT code, on a shifted 2×2×2 mesh, with the ions' part from the harmonic modes at Γ. One soft mode can dominate that part in a cell.", "known_error": "These weren't themselves checked against measurements. In 356 oxide cells both constants were a median 2% above those of a method in VASP, whose static constant erred by about 25% against measured oxides. That one was 1.6 to 1.8 times too high for five of nine films with much La or Zr, and only 0.4 to 0.6 of the four highest measured constants, those of Nb₂O₅, SrTa₂O₆, LaLuO₃ and a bismuth borate.", "electronic_dielectric_constant": 4.94, "static_dielectric_constant": 23.5, "mean_born_charges_e": {"Hf": 5.3, "O": -2.56, "Ti": 4.93}}, "run_times": ["r²SCAN+rVV10 relaxation, perturbation theory with a field and Allen–Feldman sums in our DFT code (102 atoms): 599 s on 16 vCPUs (AMD EPYC)."]}